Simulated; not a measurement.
{"formula": "MgGeO3", "space_group": "C2/c", "property": "core-level shift in X-ray photoemission", "of": {"line": "Ge 3d", "reference": "germanium, in space group 227"}, "method": {"name": "r²SCAN without spin–orbit coupling, with a core electron taken out of one atom in a supercell of 60 atoms, and the valence electrons relaxed (ΔSCF). Our own script subtracts the reference crystal's result", "program": "VASP 6.6.1, with our DFT code and pydefect 0.10.1 for a charged supercell's images", "known_error": "In our tests on 16 lines of oxides with a gap, 11 shifts were 0.4 to 1.5 eV above the measured ones, by 1.1 on average, and the others, which were Ti's and those of the narrow-gap Bi₂O₂Se, were up to 0.8 below them."}, "notes": ["The hole leaves the supercell charged. The screening part includes a correction of +0.75 eV for its periodic images, with the electrons' permittivity of 3.1 to 3.2 that our DFT code gives in r²SCAN.", "Where Ge is bonded to oxygen or fluorine, as here, its line is less sure than usual. In our tests on oxides, a second code's shifts differed from VASP's by 0.3 to 0.5 eV.", "Counted from the valence band's top, as the known error's measurements of such crystals are too, a shift tells as much of that top as of the atom's charge. Counted from the Fermi level, as most spectra are, the line would lie higher by up to that top's real distance from the conduction band. The top is r²SCAN's, whose error differs between kinds of state, so a small shift between two crystals with unlike tops may be the functional's.", "The reference is counted from its valence band's top, so the shift is higher than it would be from its Fermi level, by up to its gap. The reference's hole is corrected for its periodic images, and that is subtracted with it.", "A positive shift is a higher binding energy than the reference's. The initial-state part is from the level's depth in the ground state, and the screening part is positive where the hole is screened less well than in the reference. Satellites, vibrations and surfaces are left out.", "The level's depth is from the crystal's own cell, and the screening part from two runs of the supercell with the same settings, with the hole and without. There the hole's atom is a species of its own, and the others may have softer PAW files.", "The reference was calculated at its measured structure.", "The remaining notes are on the crystal's structure and ground state.", "The gap in r²SCAN is typically 20 to 30% too narrow, by our tests."], "values": {"binding_energy_from_the_valence_band_top_eV": 29.25, "binding_energy_shift_eV": -0.11, "initial_state_part_eV": -1.48, "screening_part_eV": 1.38, "counted_from": "the valence band's top", "reference_counted_from": "the valence band's top"}, "structure": {"cell": {"a": 9.603, "b": 8.932, "c": 5.162, "beta": 100.84}, "sites": [["Mg", "4e", 0, 0.0925, 0.25], ["Mg", "4e", 0, 0.7304, 0.25], ["Ge", "8f", 0.1997, 0.4052, 0.29], ["O", "8f", 0.116, 0.0904, 0.6309], ["O", "8f", 0.1172, 0.2566, 0.1182], ["O", "8f", 0.1389, 0.4302, 0.5982]], "relaxed_in": "r²SCAN", "starting_structure": "a measured one from the Crystallography Open Database"}, "ground_state": {"method": "r²SCAN", "program": "our DFT code", "energy_above_hull_meV_per_atom": 0, "magnetic_order": "none"}, "run_times": {"this_property": ["Our DFT code, r²SCAN DFPT permittivity and Born charges with their ground state (20 atoms, 48 k-points, 96-point k-mesh for the field's response in a reduced basis): 1.8 min on 16 vCPUs (Intel Xeon).", "Our DFT code, r²SCAN DFPT permittivity and Born charges with their ground state (2 atoms, 9×9×9 k-mesh, 12×12×12 non-uniform k-mesh for the field's response in a reduced basis): 34 s on 4 vCPUs (Intel Xeon).", "pydefect, image-charge correction, 2 runs: 2 s each on 4 vCPUs (AMD EPYC).", "Its runs, timed or not, include those on its reference."]}}